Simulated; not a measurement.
{"formula": "HfTiC", "space_group": "Pmmn", "property": "orbital make-up of the electronic states", "method": {"name": "r²SCAN, with Löwdin's projections of the states", "program": "our DFT code", "known_error": "In our tests on 61 crystals, our DFT code and VASP agreed within 0.05 eV on a centre and 1 point on a share nine times in ten, but another choice of orbitals often changes a share by 10 to 60% of itself, and typically moves a centre by 0.1 eV, or by 0.3 for an early metal's d and 0.7 for a metal's p."}, "notes": ["Our DFT code projects the states on free atoms' orbitals, made orthogonal by Löwdin's method, and our own script averages over energy, so counts and shares are approximate.", "A shell's centre is the mean energy of the middle 80% of its filled states, over all its element's atoms, and its marks are the means around their 10% and 90% points. Its count includes its share of the bonds, so a formally empty shell has one too.", "Energies are from the Fermi level, and states are counted down to −17 eV. A shell may have gaps between its marks, so its centre is a mean and needn't be a level. Weight in a distant band can pull a mark far out, and the centre too.", "Densities of states are of both spins, and are converged to about 5%, except beside narrow peaks and in dips. Those at the Fermi level are averaged over about 0.1 eV, so beside a steep edge they take in its tail.", "The rest of the states lies in shells that aren't named, such as most elements' outer s, or in no orbital, as between the atoms. Most metals' empty p shells aren't projected on, so their neighbours' counts and shares take in part of that weight.", "These states are calculated without spin–orbit coupling, which would split Hf 5d."], "structure": {"origin_choice": 2, "cell": {"a": 3.205, "b": 4.26, "c": 6.516}, "sites": [["Hf", "2a", 0.25, 0.25, 0.1402], ["Ti", "2a", 0.25, 0.25, 0.5975], ["C", "2b", 0.25, 0.75, 0.6239]], "relaxed_in": "r²SCAN", "starting_structure": "a calculated one from the Alexandria database"}, "values": {"filled_shells": {"Hf 5d": {"electrons_per_atom": 3.0, "centre_eV": -2.03, "lower_mark_eV": -6.3, "upper_mark_eV": -0.3}, "Ti 3d": {"electrons_per_atom": 2.8, "centre_eV": -2.35, "lower_mark_eV": null, "upper_mark_eV": -0.4}, "C 2p": {"electrons_per_atom": 3.4, "centre_eV": -3.49, "lower_mark_eV": -5.0, "upper_mark_eV": -2.1}}, "states_at_the_fermi_level_per_eV_per_atom": 0.55, "mean_states_per_eV_per_atom_in_ranges_from_the_fermi_level": {"−1.5 to 0 eV": 0.68, "−0.3 to 0 eV": 0.54, "0 to 0.3 eV": 0.53, "0 to 1.5 eV": 0.57}, "shares_at_the_fermi_level_percent": {"Hf 5d": 58, "Ti 3d": 31, "C 2p": 4, "the rest": 7}, "states_at_the_fermi_level_per_eV_per_atom_of_its_element": {"Hf 5d": 0.97, "Ti 3d": 0.52, "C 2p": 0.059}}, "ground_state": {"method": "r²SCAN", "program": "our DFT code", "energy_above_hull_meV_per_atom": 63, "magnetic_order": "none"}, "notes_on_the_results": {"notes": ["Part of Ti 3d lies far down, among the s bands, which pull its lower mark down to −6.7 eV, so that isn't given as a value.", "Within 1.5 eV of the Fermi level the density of states, per eV and atom and averaged over about 0.1 eV, is highest (0.92) at −1.15 eV. It stays above half of that from −1.83 to +1.38 eV, which reaches beyond those 1.5 eV. Within 1.5 eV of the Fermi level it is lowest (0.34) at the upper end of that range."]}, "run_times": {"this_property": ["Our DFT code, r²SCAN single point with density of states (6 atoms, 528 k-points, 3,200-point k-mesh for the density of states): 16 s on 16 vCPUs (AMD EPYC)."]}}